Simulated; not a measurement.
{"formula": "BaYSn", "space_group": "P4/nmm", "property": "magnetic ground state among collinear orders", "method": {"name": "r²SCAN", "program": "dft", "known_error": "On metals with no moment on V to Ni or in an f shell in our tests, it told rightly whether a magnet has a net moment or is an antiferromagnet in 4 of 7, gave moments to 7 of 18 that have no magnetic order, and made weak magnets' moments several times too large. Its competing phases and elements may have used any of our builds. Put on one zero, their energies agreed within 0.13 meV per atom in nine of ten, but about one magnetic run in fifty ended in another state."}, "notes": ["The moments are spins alone, and a site's is that within a sphere whose radius is about 0.4 of its atom's shortest bond.", "The values with spin–orbit coupling rest on a further run, with no atom moved and the spins started along c. All the others leave it out.", "r²SCAN can give a metal moments that are too large, or that the real one lacks, and can choose the wrong order."], "caution": "Some of these results are doubtful; see the notes after them.", "values": {"magnetic_order": "antiferromagnetic", "kind_of_order_is_decided_in_this_method": true, "net_moment_μB_per_formula_unit": 0.0, "site_moments_μB": {"Ba": [0.07, -0.07], "Y": [0.35, -0.35], "Sn": [0.05, -0.05]}, "with_spin_orbit": {"sizes_of_spin_moments_μB": {"Y": 0.35}}, "without_it_on_the_same_k_points": {"sizes_of_spin_moments_μB": {"Y": 0.35}}, "list_of_orders": [{"order": "the ground state's order (spins opposed in none of the Y–Y pairs at 3.56 Å and all at 8.95 Å)", "energy_meV_per_magnetic_atom": -7.9}, {"order": "spins opposed in none of the Y–Y pairs at 3.56 Å and half at 8.95 Å", "energy_meV_per_magnetic_atom": -4.7}, {"order": "parallel spins", "energy_meV_per_magnetic_atom": 0}, {"order": "spins opposed in half of the Y–Y pairs at 3.56 Å and all at 8.95 Å (0.2 μB on Y)", "energy_meV_per_magnetic_atom": 76}]}, "structure": {"origin_choice": 2, "cell": {"a": 5.035, "c": 8.936}, "sites": [["Ba", "2c", 0.25, 0.25, 0.3525], ["Y", "2a", 0.75, 0.25, 0], ["Sn", "2c", 0.25, 0.25, 0.7755]], "relaxed_in": "r²SCAN", "starting_structure": "a calculated one from the Alexandria database"}, "ground_state": {"method": "r²SCAN", "program": "dft", "energy_above_hull_meV_per_atom": 25}, "notes_on_the_results": {"notes": ["By their coarse meshes of k-points, the list's energies can be several meV off.", "Spins are parallel out to 7.96 Å, and opposed in all of the Y–Y pairs at 8.94 Å and in all at 9.62 Å. The spins form alternating (001) layers, 8.9 Å apart.", "This is the lowest state found from 11 collinear starts. The list's distances and energies, per Y, are from rougher runs with fewer k-points, on the structure relaxed from parallel spins. With the two compared states relaxed and with the full k-points, this state lies 8.2 meV per Y below parallel spins. The list leaves out further states, from +76 up."]}}